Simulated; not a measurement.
{"formula": "Al2Se5", "space_group": "C2/m", "property": "phonon spectrum", "method": {"name": "harmonic phonons by finite displacements in r²SCAN+rVV10", "program": "Our DFT code for the forces and phonopy 4.13 for the interpolation, with our own scripts for the force constants and sums", "known_error": "In our tests of r²SCAN, 11 of 136 crystals with a measured structure had an imaginary mode, and in 7 crystals whose lowest mode was at 20i to 73i cm⁻¹, VASP's lay within 9 cm⁻¹ of it."}, "notes": ["The force constants are from frozen waves at 6 distinct wavevectors, on a superlattice that is at least 7 Å across.", "The LO–TO splitting is from Born charges and ε∞ found by perturbation theory in our DFT code with r²SCAN.", "The zone's boundary is listed only where a wave doubles the cell.", "The dispersion's lines are in the reciprocal axes of the conventional cell, and run from Γ up to the wave that doubles the primitive cell. A point with * is interpolated, which is least sure for the lowest branches, and can make a real mode imaginary. At ζ = 0 the longitudinal modes have their shift for that direction. On a superlattice under 10 Å across, a low mode with * can be off by half or more, as one was in our test of HfVGe.", "A negative frequency is an imaginary one.", "Wavevectors q are in the reciprocal axes of the conventional cell.", "The remaining notes are on the crystal's structure and ground state.", "The gap in r²SCAN+rVV10 is typically 20 to 30% too narrow, by our tests."], "caution": "Some of these results are doubtful; see the notes after them.", "values": {"has_imaginary_modes": true, "most_imaginary_frequency_cm-1": -60, "most_imaginary_at": "q = (1/2, 1/2, 0)", "highest_frequency_cm-1": 467, "optical_frequencies_at_gamma_cm-1": [-54, 59, 70, 76, 115, 131, 135, 144, 161, 178, 195, 204, 278, 290, 293, 367, 402, 457], "frequencies_at_zone_boundary_cm-1": {"q = (1/2, 1/2, 0)": [-60, 76, 82, 88, 96, 100, 106, 129, 134, 139, 141, 148, 165, 202, 203, 272, 274, 354, 359, 418, 422], "q = (1/2, 1/2, 1/2)": [-59, 79, 81, 92, 93, 98, 106, 130, 132, 139, 142, 150, 166, 201, 204, 272, 274, 354, 358, 419, 422], "q = (0, 0, 1/2)": [-53, 34, 41, 47, 51, 57, 80, 110, 116, 144, 156, 162, 173, 199, 213, 278, 291, 293, 366, 440, 457], "q = (1, 0, 0)": [-52, 32, 46, 51, 54, 58, 80, 109, 116, 143, 158, 160, 173, 197, 210, 272, 290, 293, 385, 427, 452], "q = (1, 0, 1/2)": [-52, 25, 31, 40, 58, 66, 71, 115, 129, 136, 143, 161, 179, 201, 203, 274, 290, 293, 382, 403, 467]}, "dispersion_cm-1": {"(ζ, 0, 0)": {"ζ = 0": [-54, 0, 0, 0, 59, 70, 76, 115, 131, 137, 144, 161, 185, 195, 204, 278, 290, 293, 371, 424, 457], "ζ = 1/4*": [-54, 10, 12, 15, 58, 68, 77, 115, 124, 142, 144, 161, 184, 195, 205, 278, 290, 293, 373, 421, 460], "ζ = 1/2*": [-53, 20, 29, 29, 57, 64, 79, 116, 116, 143, 148, 161, 181, 197, 207, 276, 290, 293, 378, 419, 462], "ζ = 3/4*": [-52, 29, 41, 45, 58, 58, 80, 110, 116, 143, 154, 160, 176, 198, 209, 274, 290, 293, 383, 423, 457], "ζ = 1": [-52, 32, 46, 51, 54, 58, 80, 109, 116, 143, 158, 160, 173, 197, 210, 272, 290, 293, 385, 427, 452]}, "(0, ζ, 0)": {"ζ = 0": [0, 0, 0, 59, 61, 76, 115, 131, 135, 144, 151, 161, 178, 195, 204, 278, 293, 325, 367, 402, 457], "ζ = 1/4*": [20, 39, 66, 81, 95, 103, 117, 127, 128, 141, 154, 167, 175, 180, 204, 263, 296, 348, 359, 402, 438], "ζ = 1/2*": [-60, 73, 87, 91, 94, 98, 107, 128, 133, 140, 142, 149, 164, 200, 205, 272, 275, 353, 358, 420, 421], "ζ = 3/4*": [21, 56, 74, 79, 86, 98, 114, 129, 131, 144, 149, 164, 170, 180, 203, 258, 301, 336, 369, 414, 436], "ζ = 1": [-52, 32, 46, 51, 54, 58, 80, 109, 116, 143, 158, 160, 173, 197, 210, 272, 290, 293, 385, 427, 452]}, "(0, 0, ζ)": {"ζ = 0": [-54, 0, 0, 0, 60, 70, 76, 115, 131, 137, 144, 161, 184, 204, 206, 278, 290, 293, 367, 439, 457], "ζ = 1/8*": [-54, 8, 13, 18, 58, 69, 76, 115, 126, 142, 144, 161, 182, 202, 208, 278, 290, 293, 367, 439, 457], "ζ = 1/4*": [-53, 17, 26, 35, 55, 65, 78, 116, 120, 144, 148, 162, 179, 200, 211, 278, 291, 293, 366, 440, 457], "ζ = 3/8*": [-53, 27, 38, 44, 53, 58, 80, 113, 116, 144, 154, 162, 175, 199, 213, 278, 291, 293, 366, 440, 457], "ζ = 1/2": [-53, 34, 41, 47, 51, 57, 80, 110, 116, 144, 156, 162, 173, 199, 213, 278, 291, 293, 366, 440, 457]}}, "density_of_states": {"bin_width_cm-1": 25, "percent_of_modes": [2, 4, 7, 11, 9, 16, 8, 6, 5, 0, 5, 5, 1, 2, 6, 1, 5, 3, 1], "percent_imaginary": 2.7}, "mean_frequency_cm-1": null, "zero_point_energy_meV_per_atom": null, "vibrational_entropy_J_per_K_mol_atoms": null, "isochoric_heat_capacity_J_per_K_mol_atoms": null}, "structure": {"cell": {"a": 12.763, "b": 3.777, "c": 9.018, "beta": 126.53}, "sites": [["Al", "4i", 0.3734, 0, 0.6049], ["Se", "2a", 0, 0, 0], ["Se", "4i", 0.1794, 0, 0.5996], ["Se", "4i", 0.4168, 0, 0.1169]], "relaxed_in": "r²SCAN+rVV10", "starting_structure": "a calculated one from the Alexandria database"}, "ground_state": {"method": "r²SCAN+rVV10", "program": "our DFT code", "energy_above_hull_meV_per_atom": 36, "magnetic_order": "none"}, "notes_on_the_results": {"notes": ["There are imaginary modes at 6 of the 6 wavevectors that were calculated. The lowest calculated mode is 60i cm⁻¹ at q = (1/2, 1/2, 0). It has 100% of its kinetic energy on Se. Se moves furthest. So the crystal would distort at 0 K, unless zero-point motion prevents it. Heat can make such a structure stable, which harmonic phonons can't show.", "The optical frequencies at Γ are without the shift of the longitudinal modes, which takes none above the highest.", "The sums over the modes don't count as values, since they need every mode to be real. With every imaginary mode, which is 2.7% of all, taken as a real one of the same size, the sums over the zone give a mean frequency of 185 cm⁻¹, a zero-point energy of 34.3 meV per atom, and at 298 K an entropy of 34.8 and a heat capacity of 22.9 J/(K·mol of atoms). The lowest gap in the spectrum runs from 213 to 257 cm⁻¹."]}, "run_times": {"this_property": ["Our DFT code, r²SCAN+rVV10 single point (7 atoms, 192 k-points): 18 s on 4 vCPUs (AMD EPYC).", "Our DFT code, r²SCAN+rVV10 single point, 64 runs: from 8 s (7 atoms, 192 k-points) to 28 s (14 atoms, 96 k-points) on 16 vCPUs (AMD EPYC), summing to 17 min.", "Our DFT code, r²SCAN DFPT permittivity and Born charges with their ground state (7 atoms, 108 k-points, further k-points of its own for the field's response): 32 s on 16 vCPUs (AMD EPYC).", "phonopy, phonon spectrum and thermal properties from given force constants (7 atoms): 3 s on 4 vCPUs (AMD EPYC).", "phonopy, phonon density of states from given force constants (7 atoms): 3 s on 4 vCPUs (AMD EPYC).", "phonopy, phonon dispersion from given force constants (7 atoms): 2 s on 4 vCPUs (AMD EPYC).", "Together these used 4.7 vCPU-hours."]}}